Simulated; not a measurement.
{"formula": "Sr2NiF6", "space_group": "P4_2/mnm", "property": "effective masses", "method": {"name": "r²SCAN+U without spin–orbit coupling or phonons, as the bare bands' conductivity masses, averaged over each edge's carriers at 300 K", "program": "The DFT code and BoltzTraP2 26.3.1"}, "notes": ["A carrier's mass is the harmonic mean over directions.", "The distance to the next band is the least at one k-point, among the states within 0.1 eV of the edge.", "A density-of-states mass is that of one band with both spins which would hold as many carriers.", "The moments are held in their order, which a real crystal may have lost at 300 K. Another order, even of nearly the same energy, can halve or double a heavy mass.", "Values are capped at 50 mₑ. A heavier mass is only rough, and the interpolation's noise can make it far too light.", "These masses can depend strongly on the U, and with the same U two codes differed by a quarter in one of our tests. Real carriers in such a crystal may hop as small polarons, which are left out.", "The remaining notes are on the crystal's structure and ground state.", "In our tests on five chlorides and bromides, the gap in r²SCAN with a U was up to 1.5 eV too narrow. We have tested no fluoride, whose gap may be several eV too narrow.", "r²SCAN+U can choose the wrong magnetic order, or give one to a crystal that really has none."], "caution": "Some of these results are doubtful; see the notes after them.", "structure": {"cell": {"a": 5.235, "c": 10.658}, "sites": [["Sr", "4e", 0, 0, 0.3346], ["Ni", "2a", 0, 0, 0], ["F", "4f", 0.2742, 0.2742, 0], ["F", "8j", 0.3202, 0.3202, 0.3554]], "relaxed_in": "r²SCAN+U (U = 2.4 eV on Ni)", "starting_structure": "a calculated one from the Alexandria database"}, "values": {"electron_mass_mₑ": 26, "electron_masses_by_direction_mₑ": {"in the ab plane": 20, "along c": "over 50"}, "electron_density_of_states_mass_mₑ": 13, "effective_density_of_conduction_states_at_300_K_per_cm3": 1.1e+21, "conduction_bottom_at": "Γ", "distance_to_the_next_conduction_band_of_its_spin_eV": 0.0, "distance_to_the_conduction_bottom_of_the_other_spin_eV": 0.16, "hole_mass_mₑ": 42, "hole_masses_by_direction_mₑ": {"in the ab plane": 29, "along c": "over 50"}, "hole_density_of_states_mass_mₑ": 17, "effective_density_of_valence_states_at_300_K_per_cm3": 1.8e+21, "valence_top_at": "M", "distance_to_the_next_valence_band_of_its_spin_eV": 0.0, "distance_to_the_valence_top_of_the_other_spin_eV": 0.26}, "ground_state": {"method": "r²SCAN+U", "program": "dft", "energy_above_hull_meV_per_atom": 118, "magnetic_order": "ferromagnetic", "kind_of_order_is_decided_in_this_method": false}, "notes_on_the_results": {"notes": ["Electrons, whose edge lies at Γ: 19.8 mₑ in the ab plane and 68 along c, with a harmonic mean of 25.9. Their density-of-states mass, that of one band with both spins which would hold as many carriers as all their valleys do, is 12.6 mₑ. At the edge's own wavevector, the next band of its spin lies 0.08 eV higher. Among the states within 0.1 eV of the edge, that vertical distance falls to zero. The other spin's edge lies about 0.16 eV higher.", "Holes, whose edge lies at M: 29.0 mₑ in the ab plane and 310 along c, with a harmonic mean of 41.6. Their density-of-states mass, that of one band with both spins which would hold as many carriers as all their valleys do, is 17.3 mₑ. Two bands of one spin meet at the edge, to within 5 meV. The other spin's edge lies about 0.26 eV lower.", "The remaining notes are on the crystal's structure and ground state.", "The magnetic order is undecided, since the lowest states are too close to rank with confidence."], "on_the_method": {"known_error": "We have no test on magnets or on bands as narrow as its electrons' and holes', whose masses depend strongly on the functional and the U, and whose real carriers often hop as small polarons."}}, "run_times": {"this_property": ["r²SCAN+U single point with band energies, 5 runs (18 atoms, 128 k-points, spin-polarised): from 13 s (bands at 19 k-points) to 44 s (bands at 320 k-points) on 16 vCPUs (AMD EPYC), summing to 2.4 min.", "r²SCAN+U single point with band energies (18 atoms, 128 k-points, bands at 1 k-point, spin-polarised): 20 s on 4 vCPUs (AMD EPYC).", "BoltzTraP2, band interpolation and Boltzmann transport (18 atoms, 16 bands, 136 irreducible k-points): 5 s on 4 vCPUs (AMD EPYC).", "Together these used 40 vCPU-minutes."]}}